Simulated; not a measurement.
{"formula": "C16H11FO4", "space_group": "P-1", "property": "orbital make-up of the electronic states", "method": {"name": "r²SCAN+rVV10, with Löwdin's projections of the states", "program": "our DFT code", "known_error": "In our tests on 61 crystals, our DFT code and VASP agreed within 0.05 eV on a centre and 1 point on a share nine times in ten, but another choice of orbitals often changes a share by 10 to 60% of itself, and typically moves a centre by 0.1 eV, or by 0.3 for an early metal's d and 0.7 for a metal's p."}, "notes": ["Our DFT code projects the states on free atoms' orbitals, made orthogonal by Löwdin's method, and our own script averages over energy, so counts and shares are approximate.", "A shell's centre is the mean energy of the middle 80% of its filled states, over all its element's atoms, and its marks are the means around their 10% and 90% points. Its count includes its share of the bonds, so a formally empty shell has one too.", "What a shell has below the lowest energy that is counted, as in the 2s bands of N, O and F, is left out, so its count can be short.", "Energies are from the valence-band top, and states are counted down to −12 eV. A shell may have gaps between its marks, so its centre is a mean and needn't be a level. Weight in a distant band can pull a mark far out, and the centre too.", "The shares of the highest filled and the lowest empty state are means over any states that are degenerate with them. Those within 0.3 eV can differ, since a flatter band nearby can outweigh that state.", "The rest of the states lies in shells that aren't named, such as most elements' outer s, or in no orbital, as between the atoms.", "The remaining notes are on the crystal's structure and ground state.", "In a crystal of molecules, the gap in r²SCAN+rVV10 was typically 35 to 45% narrower than by G₀W₀ in our tests."], "values": {"filled_shells": {"C 2p": {"electrons_per_atom": 2.6, "centre_eV": -5.36, "lower_mark_eV": -9.7, "upper_mark_eV": -1.3}, "H 1s": {"electrons_per_atom": 0.6, "centre_eV": -6.24, "lower_mark_eV": -9.9, "upper_mark_eV": -3.4}, "O 2p": {"electrons_per_atom": 4.4, "centre_eV": -5.14, "lower_mark_eV": -9.3, "upper_mark_eV": -1.9}, "F 2p": {"electrons_per_atom": 5.3, "centre_eV": -6.37, "lower_mark_eV": -9.5, "upper_mark_eV": -3.6}}, "shares_within_0.3_eV_of_the_valence_band_top_percent": {"C 2p": 59, "O 2p": 34, "H 1s": 5, "the rest": 2}, "shares_within_0.3_eV_of_the_conduction_band_bottom_percent": {"C 2p": 80, "O 2p": 15, "H 1s": 1, "the rest": 4}, "shares_of_the_highest_filled_state_percent": {"C 2p": 58, "O 2p": 35, "H 1s": 5, "the rest": 2}, "shares_of_the_lowest_empty_state_percent": {"C 2p": 80, "O 2p": 14, "H 1s": 1, "the rest": 5}}, "structure": {"cell": {"a": 5.65, "b": 7.992, "c": 13.597, "alpha": 98.53, "beta": 91.01, "gamma": 90.01}, "sites": [["C", "2i", 0.0228, 0.2989, 0.4012], ["C", "2i", 0.029, 0.5183, 0.7546], ["C", "2i", 0.0457, 0.4112, 0.8345], ["C", "2i", 0.103, 0.7192, 0.1575], ["C", "2i", 0.1751, 0.3864, 0.2551], ["C", "2i", 0.1836, 0.6107, 0.6067], ["C", "2i", 0.2019, 0.2932, 0.333], ["C", "2i", 0.2095, 0.5209, 0.6861], ["C", "2i", 0.2347, 0.4523, 0.91], ["C", "2i", 0.2829, 0.7935, 0.2273], ["C", "2i", 0.2936, 0.7807, 0.3303], ["C", "2i", 0.3029, 0.9665, 0.8949], ["C", "2i", 0.3365, 0.06, 0.6456], ["C", "2i", 0.3524, 0.0409, 0.7443], ["C", "2i", 0.4603, 0.8919, 0.1947], ["C", "2i", 0.4762, 0.8524, 0.391], ["H", "2i", 0.0864, 0.7764, 0.0901], ["H", "2i", 0.1539, 0.7145, 0.3619], ["H", "2i", 0.189, 0.0104, 0.5985], ["H", "2i", 0.1817, 1.0291, 0.9503], ["H", "2i", 0.3164, 0.3873, 0.2023], ["H", "2i", 0.3191, 0.6095, 0.5511], ["H", "2i", 0.3577, 0.2169, 0.3409], ["H", "2i", 0.3685, 0.4476, 0.6929], ["H", "2i", 0.3826, 0.3967, 0.027], ["H", "2i", 0.3479, 0.8389, 0.9079], ["H", "2i", 0.4785, 0.8396, 0.4692], ["O", "2i", 0.1995, 0.9599, 0.7976], ["O", "2i", 0.2377, 0.3633, 0.9844], ["O", "2i", 0.3846, 0.563, 0.9035], ["O", "2i", 0.4844, 0.9327, 0.102], ["F", "2i", 0.0497, 0.2111, 0.4785]], "relaxed_in": "r²SCAN+rVV10", "starting_structure": "a measured one from the Crystallography Open Database"}, "ground_state": {"method": "r²SCAN+rVV10", "program": "our DFT code", "energy_above_hull_meV_per_atom": 268, "magnetic_order": "none"}, "notes_on_the_results": {"notes": ["The remaining notes are on the crystal's structure and ground state.", "Its volume ends 7% smaller than in the measured structure from which it began. The calculation leaves out thermal and zero-point expansion."]}, "run_times": {"this_property": ["Our DFT code, r²SCAN+rVV10 single point with density of states (64 atoms, 60 k-points, 350-point k-mesh for the density of states): 2.7 min on 16 vCPUs (AMD EPYC)."]}}